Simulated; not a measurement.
{"formula": "RbAc2CoO5", "space_group": "P4/mbm", "property": "orbital make-up of the electronic states", "method": {"name": "r²SCAN+U (U = 2.3 eV on Co), with Löwdin's projections of the states", "program": "our DFT code", "known_error": "In our tests on eleven compounds of Cr to Ni, VASP's U, which acts on other orbitals than our DFT code's, gave the d states 1 to 9 points more of the valence edge, in one made the lowest empty state another band's, and moved the d states' centre up by up to 0.4 eV and the anion's p down by up to 0.6 in the five where those were compared, while another choice of orbitals often changes a share by 10 to 60% of itself."}, "notes": ["Our DFT code projects the states on free atoms' orbitals, made orthogonal by Löwdin's method, and our own script averages over energy, so counts and shares are approximate.", "A shell's centre is the mean energy of the middle 80% of its filled states, over all its element's atoms, and its marks are the means around their 10% and 90% points. Its count includes its share of the bonds, so a formally empty shell has one too.", "What a shell has below the lowest energy that is counted, as in the 2s bands of N, O and F, is left out, so its count can be short.", "Energies are from the valence-band top, and states are counted down to −12 eV, or −17 for Rb 4p. A shell may have gaps between its marks, so its centre is a mean and needn't be a level. Weight in a distant band can pull a mark far out, and the centre too.", "The U lowers the filled states of the shell that it acts on and raises the empty ones, so these figures depend on its size.", "The shares of the highest filled and the lowest empty state are means over any states that are degenerate with them. Those within 0.3 eV can differ, since a flatter band nearby can outweigh that state.", "The rest of the states lies in shells that aren't named, such as most elements' outer s, or in no orbital, as between the atoms. Most metals' empty p shells aren't projected on, so their neighbours' counts and shares take in part of that weight.", "The d shell of Ac is wide enough to take in part of the neighbours' states, so its weight in the filled states can be too high.", "The f shell of Ac is empty in the free atom, so its count is mixed in from other states, and its weight in the filled states depends much on the projection.", "These states are calculated without spin–orbit coupling, which would split Rb 4p.", "The remaining notes are on the crystal's structure and ground state.", "In our tests on oxides, the gap in r²SCAN with a U missed measured ones by 0.5 eV on average, and was about as often too wide as too narrow.", "With spin–orbit coupling a gap in r²SCAN+U is usually too narrow, so it needn't be nearer the real one than the gap without.", "r²SCAN+U can choose the wrong magnetic order, or give one to a crystal that really has none."], "caution": "The crystal's structure or ground state is in some doubt; see the notes after the results.", "values": {"filled_shells": {"Rb 4p": {"electrons_per_atom": 5.9, "centre_eV": -9.56, "lower_mark_eV": -9.6, "upper_mark_eV": -9.4}, "Co 3d": {"electrons_per_atom": 7.0, "centre_eV": -3.57, "lower_mark_eV": -5.2, "upper_mark_eV": -0.8}, "Ac 6d": {"electrons_per_atom": 1.1, "centre_eV": -2.18, "lower_mark_eV": -4.8, "upper_mark_eV": -0.8}, "Ac 5f": {"electrons_per_atom": 0.4, "centre_eV": -1.67, "lower_mark_eV": -4.7, "upper_mark_eV": -0.4}, "O 2p": {"electrons_per_atom": 4.8, "centre_eV": -1.76, "lower_mark_eV": -4.0, "upper_mark_eV": -0.4}}, "shares_within_0.3_eV_of_the_valence_band_top_percent": {"O 2p": 69, "Co 3d": 21, "Ac 5f": 3, "Ac 6d": 3, "the rest": 4}, "shares_within_0.3_eV_of_the_conduction_band_bottom_percent": {"Co 3d": 68, "O 2p": 24, "Ac 6d": 3, "Ac 5f": 2, "the rest": 3}, "shares_of_the_highest_filled_state_percent": {"Co 3d": 49, "O 2p": 46, "Ac 5f": 2, "Ac 6d": 1, "the rest": 3}, "shares_of_the_lowest_empty_state_percent": {"O 2p": 45, "Co 3d": 40, "Ac 6d": 5, "Ac 5f": 1, "the rest": 9}, "other_spins_edge_below_the_valence_band_top_eV": 0.02, "other_spins_edge_above_the_conduction_band_bottom_eV": 0.05, "top_and_bottom_have_opposite_spins": true}, "structure": {"cell": {"a": 7.162, "c": 5.808}, "sites": [["Rb", "2a", 0, 0, 0], ["Co", "2d", 0, 0.5, 0], ["Ac", "4h", 0.1818, 0.6818, 0.5], ["O", "2b", 0, 0, 0.5], ["O", "8k", 0.3755, 0.8755, 0.2317]], "relaxed_in": "r²SCAN+U (U = 2.3 eV on Co)", "starting_structure": "a calculated one from the Alexandria database"}, "ground_state": {"method": "r²SCAN+U", "program": "our DFT code", "energy_above_hull_meV_per_atom": 25, "magnetic_order": "ferromagnetic", "kind_of_order_is_decided_in_this_method": false}, "notes_on_the_results": {"notes": ["The highest energy at which Rb 4p holds most of the states is −9.34 eV, and the next band begins 3.90 eV above that.", "The remaining notes are on the crystal's structure and ground state.", "The magnetic order is undecided, since the lowest states are too close to rank with confidence.", "The electrons with a U may settle in several states, and this is the lowest that a search found in this cell."]}, "run_times": {"this_property": ["Our DFT code, r²SCAN+U single point with density of states (18 atoms, 80 k-points, 640-point k-mesh for the density of states, spin-polarised): 2.0 min on 16 vCPUs (Intel Xeon)."]}}